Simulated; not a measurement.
{"formula": "Zn13Al3", "space_group": "Amm2", "property": "optical response and colour of a metal", "method": {"name": "r²SCAN", "program": "dft", "known_error": "In our tests on 21 metals, its reflectance near 633 nm missed the measured one by 4 percentage points in the median, but by 19 to 28 in copper, TiN and AuAl₂, and in an earlier test by 38 in VN."}, "notes": ["The spectrum is that of independent particles, without local fields or spin–orbit coupling. The free electrons' damping isn't calculated, but taken as 0.1 eV. The transitions between bands are smeared by 0.1 eV, and their lifetimes, which would smooth peaks and dips, are left out.", "A reflectance is a flat surface's at normal incidence, and the colour is that of its mirror reflection in daylight. They and ε are means over polarisations. The film is free-standing and has that mean ε, and the sunlight is AM1.5G. The sphere is far smaller than the wavelength, and a value for a range is a mean over photon energy.", "The lowest plasmon is taken as the first energy at which ε₁ rises through zero with an ε₂ under 2, or under 5 if that zero is sharp. The strongest peak of energy loss can lie far higher. Over 8 eV ε₁ often grazes zero, so the plasmon can be many eV wide, and another zero could have counted. Its energy hasn't been tested against measurement."], "caution": "The crystal's structure or ground state is in some doubt; see the notes after the results.", "values": {"unscreened_plasma_energy_of_free_electrons_eV": 8.38, "least_unscreened_plasma_energy_over_polarisations_eV": 6.81, "polarisation_of_plasmon_and_onset": "along b", "lowest_plasmon_eV": 12.93, "interband_onset_eV": null, "reflectance_percent": {"450 nm": 87, "550 nm": 87, "633 nm": 85, "650 nm": 85}, "permittivity_at_633_nm": {"ε1": -47, "ε2": 39}, "interband_ε2": {"0.5 eV": 110, "0.75 eV": 65, "1 eV": 56, "1.25 eV": 59, "1.5 eV": 60, "2 eV": 36, "3 eV": 8.4, "5 eV": 1.3}, "plasmonic_quality_−ε1/ε2_at_633_nm": 1.2, "colour_CIELAB": {"L*": 95, "a*": 0, "b*": -1, "C*": 1}, "sunlight_absorbed_by_an_opaque_piece_percent": 15, "daylight_through_a_10_nm_film_percent": 8, "width_of_hyperbolic_range_eV": 0.0, "absorption_of_a_small_sphere_in_water_um2_per_um3": {"400 to 700 nm": 3.6, "700 to 1350 nm": 1.6}, "mean_interband_ε2_from_800_to_2500_nm": 64}, "structure": {"cell": {"a": 5.438, "b": 9.583, "c": 9.088}, "sites": [["Zn", "2a", 0, 0, 0.0072], ["Zn", "2a", 0, 0, 0.5004], ["Zn", "2b", 0.5, 0, 0.5], ["Zn", "4c", 0.2484, 0, 0.2558], ["Zn", "4d", 0, 0.2492, 0.1651], ["Zn", "4e", 0.5, 0.2503, 0.1658], ["Zn", "8f", 0.2491, 0.2495, 0.4156], ["Al", "2b", 0.5, 0, 0.0082], ["Al", "4c", 0.2494, 0, 0.7518]], "relaxed_in": "r²SCAN", "starting_structure": "a calculated one from the Alexandria database"}, "ground_state": {"method": "r²SCAN", "program": "dft", "energy_above_hull_meV_per_atom": 49, "magnetic_order": "none"}, "notes_on_the_results": {"notes": ["The free electrons' plasma energy is 8.38 eV (8.0 along a, 10.0 along b and 6.8 along c). The plasmon is given for light polarised along b, where the crystal conducts best. With the transitions between bands, the lowest plasmon lies at 12.93 eV, where that polarisation's ε₁ rises through zero and ε₂, with the free electrons' part, is 0.53.", "For light polarised along b, the ε₂ of the transitions between bands is already over 1 at 0.3 eV, the lowest energy that is looked at, so no onset is given. A clear window, in which it stays under 1 just above the plasmon, is looked for only where the plasmon lies under 5 eV.", "At 633 nm, depending on the polarisation, it reflects 87% along a, 89% along b and 80% along c, a contrast of 9 points.", "The absorption of a small sphere of it in water has no strong, clear peak between 0.5 and 5 eV, but rises to 39 μm² per μm³ by 5 eV. The sphere's plasmon needs ε₁ near −3.5 and a small ε₂.", "From 1.24 eV to 1.56 eV, ε₁ is negative for one polarisation and positive for another. But to count as hyperbolic it has to be larger in size than ε₂ in both, and no such range is 0.05 eV wide. Within that stretch it comes nearest at 1.36 eV, where ε is −48 + 81i along a, −71 + 50i along b and 6.7 + 57i along c.", "The remaining notes are on the crystal's structure and ground state.", "The crystal's relaxation moved far from the starting structure."]}, "run_times": {"this_property": ["r²SCAN single point with independent-particle optics (16 atoms, 250 k-points, 158 bands, k·p interpolation between the k-points): 4.4 min on 4 vCPUs (AMD EPYC)."]}}